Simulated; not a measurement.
{"formula": "Ca2LaTaN4", "space_group": "Pmn2_1", "property": "electric field gradients and quadrupole couplings", "method": {"name": "r²SCAN", "program": "dft", "known_error": "In our tests on 74 crystals, 83 quadrupole couplings of various elements lay typically 10% from the measured ones, and within 25% four times in five, though small ones can be far off."}, "notes": ["The gradients are for atoms at rest. Vzz is the tensor's principal value of largest size. A coupling is the size of eQVzz/h, for the isotope's tabulated quadrupole moment Q (Stone, IAEA, INDC(NDS)-0833, 2021). A site's number counts its element's sites in the structure's order.", "Spin–orbit coupling is left out, which can move the gradients at and beside Ta. In our tests it moved some heavy elements' by next to nothing, and Bi's in Bi₂Se₃ by over half.", "The remaining notes are on the crystal's structure and ground state.", "The gap in r²SCAN is typically 20 to 30% too narrow, by our tests."], "caution": "Some of these results are doubtful; see the notes after them.", "structure": {"cell": {"a": 7.709, "b": 6.746, "c": 5.414}, "sites": [["Ca", "4b", 0.2468, 0.1661, 0], ["La", "2a", 0, 0.3498, 0.4983], ["Ta", "2a", 0, 0.6813, 0.0288], ["N", "2a", 0, 0.3929, 0.9641], ["N", "2a", 0, 0.6822, 0.3834], ["N", "4b", 0.2187, 0.8173, 0.9446]], "relaxed_in": "r²SCAN", "starting_structure": "a calculated one from the Alexandria database"}, "values": {"sites": {"Ca": {"Vzz_1e21_V_per_m2": -2.07, "asymmetry": 0.69, "isotope": "43Ca", "quadrupole_coupling_size_MHz": 2.04, "highest_NQR_line_MHz": 0.415}, "La": {"Vzz_1e21_V_per_m2": -5.96, "asymmetry": 0.3, "isotope": "139La", "quadrupole_coupling_size_MHz": 29.7, "highest_NQR_line_MHz": 6.3}, "Ta": {"Vzz_1e21_V_per_m2": 24.0, "asymmetry": 0.28, "isotope": "181Ta", "quadrupole_coupling_size_MHz": 1839, "highest_NQR_line_MHz": 391}, "N1": {"Vzz_1e21_V_per_m2": -1.59, "asymmetry": 0.26, "Vzz_axis": "at 20° to its shortest bond (to Ta)", "isotope": "14N", "quadrupole_coupling_size_MHz": 0.787, "highest_NQR_line_MHz": 0.641}, "N2": {"Vzz_1e21_V_per_m2": 0.63, "asymmetry": 0.08, "Vzz_axis": "at 82° to its shortest bond (to Ta)", "isotope": "14N", "quadrupole_coupling_size_MHz": 0.31, "highest_NQR_line_MHz": 0.238}, "N3": {"Vzz_1e21_V_per_m2": -1.47, "asymmetry": 0.88, "Vzz_axis": "towards a neighbouring Ta", "isotope": "14N", "quadrupole_coupling_size_MHz": 0.725, "highest_NQR_line_MHz": 0.703}}}, "ground_state": {"method": "r²SCAN", "program": "dft", "energy_above_hull_meV_per_atom": 0, "magnetic_order": "none"}, "notes_on_the_results": {"notes": ["By Löwdin's projections, N1's p orbital along the axis of Vzz holds 1.43 electrons, and the two across it 1.42 each on average; N2's p orbital along the axis of Vzz holds 1.38 electrons, and the two across it 1.41 each on average; N3's p orbital along the axis of Vzz holds 1.43 electrons, and the two across it 1.42 each on average. These counts move charge from anions to cations, so they compare only between sites with like neighbours, and to about 0.03 electron. In our tests an imbalance of under 0.2 electron followed the gradient poorly.", "Where the asymmetry is near 1, Vzz's sign and axis say little."]}, "run_times": {"this_property": ["r²SCAN single point with electric field gradients (16 atoms, 144 k-points): 19 s on 4 vCPUs (AMD EPYC).", "r²SCAN single point (16 atoms, 144 k-points): 36 s on 4 vCPUs (AMD EPYC).", "Together these used 3.7 vCPU-minutes."]}}